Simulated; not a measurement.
{"formula": "MnSi2", "space_group": "P4/mmm", "property": "surface energy and work function", "of": {"face": "(0 0 1)", "termination": "Si, with Mn at 1.38 Å beneath it as cut"}, "method": {"name": "r²SCAN on a slab", "program": "dft", "known_error": "In our r²SCAN tests on four faces of Fe and Ni, work functions were 0.25 to 1.0 eV too low, and Fe's mean surface energy matched measurement; other magnets' are untested."}, "notes": ["The slab was started in the crystal's magnetic order, and no other was tried at the face.", "The surface stress is rough: in our test on one face of a metal, it went from 0.8 to 1.9 N/m with the mesh and the thickness.", "The moments are sizes, for each element's outermost atoms, however deep those lie. Each is within a sphere whose radius is about 0.4 of its atom's shortest bond, so a change in that bond at the face changes the value by that alone.", "The cut breaks 13.3 Si–Si (2.35 Å) bonds per nm², for the two new faces together.", "The slab is bare and stoichiometric. A learned potential (PET-OMat) chose its cut and starting positions, from which r²SCAN relaxed it. A reconstruction may have been missed, and no other thickness was tried.", "The remaining notes are on the crystal's structure and ground state.", "r²SCAN can give a metal moments that are too large, or that the real one lacks, and can choose the wrong order."], "structure": {"cell": {"a": 2.738, "c": 5.118}, "sites": [["Mn", "1a", 0, 0, 0], ["Si", "2h", 0.5, 0.5, 0.2701]], "relaxed_in": "r²SCAN", "starting_structure": "a calculated one from the Alexandria database", "slab": {"atoms": 24, "thickness_A": 20.5, "surface_cell": {"a": 2.74, "b": 5.48, "gamma": 90.0}}}, "values": {"surface_energy_J_per_m2": 2.05, "work_function_eV": 4.98, "tensile_surface_stress_averaged_over_directions_N_per_m": 1.5, "outer_atoms_move_out_from_slab_middle_A": {"Si": 0.05}, "moment_within_spheres_of_topmost_atoms_μB": {"Mn": {"least": 0.46, "greatest": 0.94}}, "their_moment_within_spheres_in_the_crystal_μB": {"Mn": 0.78}}, "ground_state": {"method": "r²SCAN", "program": "dft", "energy_above_hull_meV_per_atom": 44, "magnetic_order": "antiferromagnetic"}, "notes_on_the_results": {"notes": ["Relaxing doubles the face's cell."]}, "run_times": {"this_property": ["The learned potential PET-OMat, first guess at the structure, which DFT may not use (6 atoms): 12 s on 4 vCPUs (AMD EPYC).", "The learned potential PET-OMat, screening and relaxations of candidate slabs, 3 runs (at most 96 atoms): from 30 s (1 face) to 2.7 min (13 faces) on 16 vCPUs (Intel Xeon), summing to 3.9 min.", "r²SCAN relaxation in a fixed cell, 4 runs (spin-polarised, cell with vacuum, 6 steps): from 53 s (24 atoms, 56 k-points) to 2.1 min (30 atoms, 56 k-points) on 16 vCPUs (Intel Xeon), summing to 5.2 min.", "r²SCAN single point, 5 runs (spin-polarised): from 19 s (12 atoms, 1,400 k-points) to 74 s (24 atoms, 120 k-points, cell with vacuum) on 16 vCPUs (Intel Xeon), summing to 4.7 min.", "r²SCAN single point, 2 runs (6 atoms, spin-polarised): 29 s (2,700 k-points) and 33 s (2,880 k-points) on 4 vCPUs.", "Together these used 3.8 vCPU-hours.", "These runs were for 4 cuts of its faces together."]}}